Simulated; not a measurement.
{"formula": "KLaGeS4", "space_group": "P2_1", "property": "orbital make-up of the electronic states", "method": {"name": "r²SCAN+rVV10, with Löwdin's projections of the states", "program": "our DFT code", "known_error": "In our tests on 61 crystals, our DFT code and VASP agreed within 0.05 eV on a centre and 1 point on a share nine times in ten, but another choice of orbitals often changes a share by 10 to 60% of itself, and typically moves a centre by 0.1 eV, or by 0.3 for an early metal's d and 0.7 for a metal's p."}, "notes": ["Our DFT code projects the states on free atoms' orbitals, made orthogonal by Löwdin's method, and our own script averages over energy, so counts and shares are approximate.", "A shell's centre is the mean energy of the middle 80% of its filled states, over all its element's atoms, and its marks are the means around their 10% and 90% points. Its count includes its share of the bonds, so a formally empty shell has one too.", "Energies are from the valence-band top, and states are counted down to −12 eV, or −17 for K 3p, La 5d, Ge 4s, Ge 4p and S 3p. A shell may have gaps between its marks, so its centre is a mean and needn't be a level. Weight in a distant band can pull a mark far out, and the centre too.", "The shares of the highest filled and the lowest empty state are means over any states that are degenerate with them. Those within 0.3 eV can differ, since a flatter band nearby can outweigh that state.", "The rest of the states lies in shells that aren't named, such as most elements' outer s, or in no orbital, as between the atoms. Most metals' empty p shells aren't projected on, so their neighbours' counts and shares take in part of that weight.", "The d shell of La is wide enough to take in part of the neighbours' states, so its weight in the filled states can be too high.", "The f shell of La is empty in the free atom, so its count is mixed in from other states, and its weight in the filled states depends much on the projection.", "r²SCAN puts the empty f levels of La too low, so their share of the lowest empty states can be too high.", "The remaining notes are on the crystal's structure and ground state.", "The gap in r²SCAN+rVV10 is typically 20 to 30% too narrow, by our tests."], "structure": {"cell": {"a": 6.664, "b": 6.704, "c": 8.609, "beta": 107.6}, "sites": [["K", "2a", 0.2311, 0, 0.4347], ["La", "2a", 0.2674, 0.0132, 0.9451], ["Ge", "2a", 0.2837, 0.4869, 0.1884], ["S", "2a", 0.0865, 0.4844, 0.3496], ["S", "2a", 0.0912, 0.4485, 0.9292], ["S", "2a", 0.481, 0.7438, 0.7661], ["S", "2a", 0.4853, 0.7549, 0.2217]], "relaxed_in": "r²SCAN+rVV10", "starting_structure": "a calculated one from the Materials Project"}, "values": {"filled_shells": {"K 3p": {"electrons_per_atom": 6.0, "centre_eV": -12.82, "lower_mark_eV": -12.9, "upper_mark_eV": -12.6}, "La 5d": {"electrons_per_atom": 1.7, "centre_eV": null, "lower_mark_eV": null, "upper_mark_eV": -0.9}, "La 4f": {"electrons_per_atom": 0.2, "centre_eV": -1.22, "lower_mark_eV": -4.9, "upper_mark_eV": -0.4}, "Ge 4s": {"electrons_per_atom": 1.1, "centre_eV": -9.76, "lower_mark_eV": -13.7, "upper_mark_eV": -6.6}, "Ge 4p": {"electrons_per_atom": 2.2, "centre_eV": null, "lower_mark_eV": null, "upper_mark_eV": -2.8}, "S 3p": {"electrons_per_atom": 4.7, "centre_eV": -1.76, "lower_mark_eV": -4.3, "upper_mark_eV": -0.5}}, "shares_within_0.3_eV_of_the_valence_band_top_percent": {"S 3p": 93, "La 5d": 2, "La 4f": 2, "the rest": 3}, "shares_within_0.3_eV_of_the_conduction_band_bottom_percent": {"La 5d": 41, "Ge 4s": 22, "S 3p": 21, "La 4f": 6, "Ge 4p": 1, "the rest": 9}, "shares_of_the_highest_filled_state_percent": {"S 3p": 94, "La 5d": 3, "La 4f": 1, "the rest": 2}, "shares_of_the_lowest_empty_state_percent": {"La 5d": 43, "S 3p": 22, "Ge 4s": 20, "La 4f": 4, "Ge 4p": 1, "the rest": 9}}, "ground_state": {"method": "r²SCAN+rVV10", "program": "our DFT code", "energy_above_hull_meV_per_atom": 0, "magnetic_order": "none"}, "notes_on_the_results": {"notes": ["Part of La 5d lies far down, among the s bands, which pull its lower mark down to −11.8 eV, and can pull its centre too, which comes out at −3.14 eV, so neither is given as a value.", "Part of Ge 4p lies far down, among the s bands, which pull its lower mark down to −12.0 eV, and can pull its centre too, which comes out at −6.10 eV, so neither is given as a value.", "The highest energy at which K 3p holds most of the states is −12.66 eV, and the next band begins 0.65 eV above that."]}, "run_times": {"this_property": ["Our DFT code, r²SCAN+rVV10 single point with density of states (14 atoms, 48 k-points, 567-point k-mesh for the density of states): 49 s on 16 vCPUs (AMD EPYC)."]}}